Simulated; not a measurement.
{"formula": "ScGe0.733Ga0.267", "space_group": "Cmcm", "property": "random alloy", "of": {"alloy": "ScGe1-xGax", "x": 0.267}, "method": {"name": "r²SCAN on a special quasirandom cell of 60 atoms, at 0 K and without the entropy of mixing", "program": "The DFT code, and icet 4.0 for the arrangement", "known_error": "We have no test on such alloys, and in our tests on eight alloys of two metals, the mixing energy missed the measured or fitted one by 17 meV per atom on average, and by 48 in Cu–Au."}, "notes": ["The cell's spins were started in the ferromagnetic order that was found for ScGa. No other start was tried, so a lower state may exist, and a real alloy's spins may be disordered. The mixing energy is taken from each end member's own lowest state, which for ScGe has no moments.", "The distances are means over each shared site's 9 nearest atoms."], "values": {"mixing_energy_meV_per_atom": -18.0, "interaction_parameter_eV_per_shared_site": -0.185, "formation_energy_eV_per_atom": -0.856, "net_spin_moment_μB_per_atom": 0.0, "density_g_per_cm3": 5.03, "volume_Å3_per_atom": 19.26, "volume_above_vegards_law_percent": -0.1, "mean_nearest_neighbour_distances_Å": {"Sc–Ge": 2.87, "Sc–Ga": 2.88, "Ge–Ge": 2.61, "Ge–Ga": 2.55, "Ga–Ga": 2.52}}, "structure": {"cell": {"a": 4.04, "b": 10.092, "c": 3.781}, "sites": [["Sc", "4c", 0, 0.1369, 0.25], [{"Ge": 0.733, "Ga": 0.267}, "4c", 0, 0.4132, 0.25]], "relaxed_in": "r²SCAN", "starting_structure": "one between the relaxed ScGe and ScGa, both begun in the structure of ScGe, which is a calculated one from the Materials Project"}, "ground_state": {"method": "r²SCAN", "program": "dft", "energy_above_hull_meV_per_atom": 20}, "notes_on_the_results": {"notes": ["Among measured and predicted phases the hull is of Sc11Ga2Ge8 (I4/mmm), ScGe (Cmcm) and ScGa2 (Imma), and lies 38 meV per atom below the end members in this structure, from which the mixing energy is taken.", "The mixing energy takes the end members on the cell's own k-points, and would be −18.0 meV per atom with them on their usual meshes. In our tests on small cells of metals, the k-points left errors of up to 4 meV per atom in the mixing energy.", "The cell ended with next to no moment.", "The structure is the supercell's average, in ScGe's symmetry, and the atoms lie up to 0.05 Å from its sites. A learned potential took the relaxation's first steps, and DFT finished it.", "The formation energy is relative to hcp Sc (ferromagnetic in r²SCAN, unlike the real metal; the moments lower that metal by about 40 meV per Sc atom), diamond Ge and α-Ga."]}, "run_times": {"this_property": ["r²SCAN single point, 4 runs (4 atoms): from 4 s (400 k-points, light settings) to 10 s (400 k-points, spin-polarised, light settings) on 4 vCPUs, summing to 30 s.", "r²SCAN relaxation (4 atoms, 480 k-points, 5 steps): 6 s on 4 vCPUs (AMD EPYC 9R45).", "r²SCAN relaxation (4 atoms, 2,880 k-points, 5 steps): 9 s on 16 vCPUs (AMD EPYC).", "r²SCAN single point with band energies (4 atoms, 576 k-points, bands at 462 k-points): 25 s on 4 vCPUs (Intel Xeon Platinum 8488C).", "The learned potential PET-MAD, first guess at the structure, which DFT may not use (4 atoms): 9 s on 4 vCPUs (AMD EPYC).", "r²SCAN single point, 8 runs: from 5 s (4 atoms, 400 k-points, light settings) to 20 s (8 atoms, 200 k-points, spin-polarised, light settings) on 4 vCPUs (Intel Xeon), summing to 1.8 min.", "r²SCAN single point, 5 runs: from 6 s (4 atoms, 1,200 k-points) to 6.3 min (60 atoms, 80 k-points) on 16 vCPUs, summing to 7.5 min.", "r²SCAN relaxation, 5 runs: from 16 s (4 atoms, 2,646 k-points, spin-polarised, 5 steps) to 17 min (60 atoms, 48 k-points, spin-polarised, 4 steps) on 16 vCPUs, summing to 25 min.", "r²SCAN single point with band energies (4 atoms, 2,646 k-points, bands at 428 k-points, spin-polarised): 24 s on 16 vCPUs (Intel Xeon).", "The learned potential PET-OMat, relaxations of the shaken end members, with the choice of their supercell (60 atoms): 25 s on 4 vCPUs (Intel Xeon).", "icet and the learned potential PET-OMat, search for a special quasirandom structure, and its relaxation to start DFT from (60 atoms): 28 s on 4 vCPUs (Intel Xeon).", "Together these used 9.1 vCPU-hours.", "Its runs, timed or not, include those on its pure end members."]}}